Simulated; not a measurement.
{"formula": "SrCaSeS", "space_group": "R3m", "property": "electronic permittivity and Born charges", "method": {"name": "HSE06 perturbation theory, with the ions held, on the structure from r²SCAN+rVV10", "program": "dft", "known_error": "In our tests of HSE06 on 19 crystals without moments, the electronic permittivity was typically 2% from the measured one, and at worst 35% too low."}, "notes": ["The indices and the reflectance, at normal incidence, hold well below the gap and above the vibrations, and the polarisability is by Clausius and Mossotti's relation. A single permittivity is a mean over directions, and the single index and the reflectance follow from the mean electronic permittivity. The principal indices are listed lowest first, and the birefringence is their spread.", "Tensors have x along a and y in the plane of a and b, and a Born tensor is that of the atom at its site's listed position, with a row for each direction of the field.", "The structure's stability wasn't tested in HSE06.", "The remaining notes are on the crystal's structure and ground state.", "The gap in r²SCAN+rVV10 is typically 20 to 30% too narrow, by our tests."], "values": {"electronic_permittivity": 4.61, "refractive_index": 2.15, "principal_refractive_indices": [2.146, 2.146, 2.146], "birefringence": 0.001, "reflectance_below_the_gap": 0.133, "electronic_polarisability_Å3_per_formula_unit": 13.8, "electronic_permittivity_tensor": [[4.61, 0, 0], [0, 4.61, 0], [0, 0, 4.6]], "born_charges_e": [{"site": "Sr", "mean": 2.36, "tensor": [[2.32, 0, 0], [0, 2.32, 0], [0, 0, 2.46]]}, {"site": "Ca", "mean": 2.31, "tensor": [[2.35, 0, 0], [0, 2.35, 0], [0, 0, 2.22]]}, {"site": "Se", "mean": -2.26, "tensor": [[-2.27, 0, 0], [0, -2.27, 0], [0, 0, -2.25]]}, {"site": "S", "mean": -2.41, "tensor": [[-2.4, 0, 0], [0, -2.4, 0], [0, 0, -2.44]]}]}, "structure": {"cell": {"a": 4.212, "c": 20.676}, "sites": [["Sr", "3a", 0, 0, 0], ["Ca", "3a", 0, 0, 0.4944], ["Se", "3a", 0, 0, 0.2425], ["S", "3a", 0, 0, 0.7513]], "relaxed_in": "r²SCAN+rVV10", "starting_structure": "a calculated one from the Alexandria database"}, "ground_state": {"method": "r²SCAN+rVV10", "program": "dft", "energy_above_hull_meV_per_atom": 30, "magnetic_order": "none"}, "run_times": {"this_property": ["HSE06 single point (4 atoms, 36 k-points): 6 s on 16 vCPUs (AMD EPYC).", "HSE06 DFPT permittivity and Born charges with their ground state (4 atoms, 36 k-points, further k-points of its own for the field's response): 37 s on 16 vCPUs (AMD EPYC).", "Together these used 11 vCPU-minutes."]}}